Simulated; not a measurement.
{"title": "Ligand's substitution by a radical, on TiN(111), with a full layer of NH in the places of the next N: first TiCl₄ binds at N–H and loses Cl as HCl; and in this step the radical NH₂ replaces the grafted group's Cl, which leaves as a radical", "sort": "ligand's substitution by a radical", "process": "Steps of this sort occur in a plasma's half-cycle of atomic layer deposition. These molecules and this surface are one of many combinations that were calculated for comparison, and need not be a working process.", "equation": "N–TiCl₃* + NH₂ → N–TiCl₂(NH₂)* + Cl", "notation": "A star marks what is bound to the surface. The atoms before a grafted atom count the surface's hydrogens that its ligands have taken, and it may be bonded to more.", "surface": "TiN(111), with a full layer of NH in the places of the next N, carrying the product of N–H* + TiCl₄ → N–TiCl₃* + HCl. Its Ti atom is bonded to one N and two NH of the face's own", "molecules": ["TiCl₄, titanium tetrachloride", "NH₂, amino radical"], "series": [{"series": "on TiN(111), with a full layer of NH in the places of the next N: first TiL₄ binds at N–H and loses L as HL; and in this step the radical NH₂ replaces the grafted group's L, which leaves as a radical", "what_changes": "the ligand L", "here": "Cl"}, {"series": "on TiN(111), with a full layer of NH in the places of the next N: first TiCl₄ binds at N–H and loses Cl as HCl; and in this step the radical R replaces the grafted group's Cl, which leaves as a radical", "what_changes": "the radical R", "here": "NH₂"}], "method": {"slab": "The slab was cut from the bulk crystal, with 7 atomic layers, of which 4 are Ti. The lowest 3 are held at the bulk's places. A held layer of O covers its back. The cell has r²SCAN+rVV10's own lattice constants. The full, ordered layer is an idealised ending. For this record DFT relaxed all but the 48 held atoms of the slab's 123 (Ti₄₉N₄₈H₁₁O₁₂Cl₃), in a periodic cell of 10.35 by 10.35 Å at 120° (0.93 nm²) that is 25 Å high.", "dft": "Plane-wave PAW DFT in our DFT code, with a cutoff of 540 eV (around which the plane waves fade out), a 3×3 mesh of k-points shifted from Γ by 0.5 and 0.5 of a step, Gaussian smearing of 0.2 eV and a dipole correction. Each gas is one molecule in a box, at the same cutoff. Structures were converged on r²SCAN+rVV10's own forces, to 0.03 eV/Å unless a doubt says otherwise, by our optimiser, in which a learned potential only chooses the next point. Each energy is then a single point with a search for lower electronic states, magnetic ones included. The values in rev-vdW-DF2 and RPBE are such single points on r²SCAN+rVV10's structures, and not those methods' own minima or saddles. RPBE has no dispersion term, so can put a state that dispersion binds, as it does a large adsorbed molecule, far too high.", "search": "Paths were searched with the potential PET-MAD (PET-MAD-S 1.6, learned from r²SCAN without spin), with D3(BJ) added. From 3 choices of reacting atoms it relaxed 160 poses with the bonds half made, tried to climb from 32 of them to saddles, and drove the bonds from 52 other starts, and found 0 paths. A path, or another reaction altogether, may exist.", "zero_point_terms": "They are harmonic, from the vibrations of 12 atoms at and around the reacting bonds, with all the others held. Each is for r²SCAN+rVV10's own states, and needn't suit a method whose value is between others.", "warnings": "The optimiser's points go through the program's interface for dynamics, which can warn of a trajectory's energy whenever the search jumps to an unrelated structure. A real change of electronic state at a given structure shows against its single point, and is then listed as a doubt."}, "known_errors": ["This sort of step hasn't been checked against measurements. Where 17 of our saddles' energies from the gas were set against experiments, mostly for small molecules on silicon and metals, r²SCAN+rVV10 was off by 0.38 eV on average (70% of their mean size), and too low in 16. On the same structures the error was 0.30 eV (55%) in rev-vdW-DF2, 0.28 eV (51%) in RPBE.", "In 97 random steps of this kind, searched with one potential, a second search with twice the tries found a path more than 0.1 eV lower, or one with no barrier, in 16, where barriers averaged 0.9 eV. Three slower ones hadn't ended, and neither search can find a mechanism that wasn't among its routes.", "On our structures, mostly of non-metals, VASP's single points repeated 133 of r²SCAN+rVV10's barriers to 0.008 eV on average (1% of their mean size), and 159 reaction energies to 0.012 eV (1%). A finer k-mesh moved such values by under 0.01 eV on average (under 1%), and by 0.17 eV at most.", "Energies are electronic ones, extrapolated to no smearing, with no zero-point, thermal or entropy terms and no spin–orbit coupling. They hold for this slab and coverage, and the slab's size wasn't varied for this case."], "reacting_bonds": {"where_the_product's_search_began": "at the grafted Ti", "bonds_to_form": ["Ti120–N124"], "bonds_to_break": ["Ti120–Cl122"]}, "outcome": "No path for this step was found, so the barrier is unknown. One search ended thus: “The search with the potential found no path.” The product is the lowest that a separate search with the potential found, relaxed by DFT.", "values": [{"quantity": "barrier", "definition": "No path was found.", "eV": null}, {"quantity": "reaction energy", "definition": "The energy of the products apart less that of the reactants apart. It's negative where the step releases energy.", "eV": {"r²SCAN+rVV10": 0.76, "rev-vdW-DF2": 0.61, "RPBE": 0.64}, "agreement": "The slab's 2 methods with dispersion agree on the sign, and span 0.15 eV, or 20% of r²SCAN+rVV10's value. RPBE, without dispersion, has the same sign as r²SCAN+rVV10.", "zero_point_term_to_add_eV": {"r²SCAN+rVV10": 0.13}}], "states": {"about": "All of these are r²SCAN+rVV10's, unless a key names another method. An atom's number is its place in the cell, and a bonded neighbour is any atom within about 1.3 times the sum of the covalent radii, which at a saddle can be a mere contact. Stiff vibrations are the harmonic ones above 1300 cm⁻¹, of the atoms around the reacting bonds alone. Atoms' moments are Hirshfeld's. Where a molecule has no bound empty level, its LUMO is a state of its box. A d band's centre is taken from 10 eV below the Fermi level to 5 eV above. The dipole is the whole cell's, and is positive where its positive end is on top.", "in_order": [{"state": "the surface before the step", "is": "a minimum", "lengths_Å": {"Ti120–Cl122": 2.31}, "stiff_vibrations_per_cm": [3395, 3400], "bonded_neighbours_Å": {"Ti120": "N101 1.95, N95 2.21, N102 2.21, Cl123 2.31, Cl122 2.31, Cl121 2.43", "Cl122": "Ti120 2.31"}, "bader_charges_e": {"Ti120": 2.08, "Cl122": -0.61}, "work_function_eV": 5.4, "d_band_centres_from_the_fermi_level_eV": {"Ti120": 0.44}, "dipole_e_Å": 0.26}, {"state": "the arriving gas", "is": "a molecule of NH₂", "stiff_vibrations_per_cm": [1533, 3361, 3453], "bonded_neighbours_Å": {"N124": "H125 1.03, H126 1.03"}, "bader_charges_e": {"N124": -0.67}, "moments_muB": {"molecule": 1.0, "N124": 0.9}, "homo_lumo_gap_eV": {"r²SCAN+rVV10": 3.94}}, {"state": "the surface after the step", "is": "a minimum", "lengths_Å": {"Ti120–N124": 1.92}, "stiff_vibrations_per_cm": [1500, 3362, 3413, 3497, 3598], "bonded_neighbours_Å": {"Ti120": "N124 1.92, N101 1.94, N102 2.21, N95 2.35, Cl123 2.35, Cl121 2.44", "N124": "H126 1.01, H125 1.01, Ti120 1.92"}, "bader_charges_e": {"Ti120": 2.1, "N124": -1.22}, "work_function_eV": 4.72, "dipole_e_Å": 0.61}, {"state": "the leaving gas", "is": "an atom of Cl", "bonded_neighbours_Å": {"Cl122": "none"}, "bader_charges_e": {"Cl122": 0.0}, "moments_muB": {"molecule": 1.0, "Cl122": 1.0}}]}, "structures": {"about": "Positions in Å of the reacting groups and the atoms that hold them, with the vacuum along +z. The slab is periodic in its plane, so two bonded atoms may be printed a cell apart. The minima and saddles are r²SCAN+rVV10's.", "the surface before the step": "N95 2.67 4.45 15.44; N101 5.14 3.05 15.38; N102 5.16 5.89 15.44; Ti120 4.44 4.25 16.75; Cl121 3.42 6.03 18.04; Cl122 6.33 4.36 18.07; Cl123 3.41 2.67 18.07", "the surface after the step": "N95 2.65 4.47 15.41; N101 5.15 3.04 15.39; N102 5.16 5.89 15.41; Ti120 4.54 4.26 16.77; Cl121 3.85 6.17 18.13; Cl123 3.20 2.83 18.08; N124 6.14 4.10 17.83; H125 6.19 4.57 18.72; H126 6.66 3.22 17.87"}, "run_times": ["search for the lowest product with the learned potential PET-MAD and D3(BJ), 2 runs (125 to 126 atoms): 257 to 377 s each on 16 vCPUs (AMD EPYC, Intel Xeon).", "first guesses at the step's saddles with the learned potential PET-MAD and D3(BJ) (125 atoms): 300 s on 16 vCPUs (AMD EPYC).", "relaxations with a learned potential, and not DFT (123 atoms): 34 s on one shared H100.", "checks of the proposed structures with the learned potential PET-MAD and D3(BJ) (125 atoms): 24 s on 8 vCPUs (AMD EPYC).", "r²SCAN+rVV10 relaxation in our DFT code, with the learned potential PET-MAD choosing the steps, 7 runs (120 to 123 atoms): 93 to 193 s each on 16 vCPUs (AMD EPYC, Intel Xeon).", "r²SCAN+rVV10 single point in our DFT code, with a search for lower electronic states, 7 runs (120 to 123 atoms): 451 to 894 s each on 16 vCPUs (AMD EPYC, Intel Xeon).", "r²SCAN+rVV10 relaxation of a molecule in our DFT code, with the learned potential PET-MAD choosing the steps, 3 runs (1 to 5 atoms): 19 to 76 s each on 8 vCPUs (AMD EPYC).", "r²SCAN+rVV10 single point of a molecule in our DFT code, with a search for lower electronic states, 3 runs (1 to 5 atoms): 21 to 132 s each on 8 vCPUs (AMD EPYC).", "search for the step's paths with the learned potential PET-MAD and D3(BJ) (126 atoms): 9,443 s on 16 vCPUs (Intel Xeon).", "r²SCAN+rVV10 relaxation in our DFT code, with the learned potential PET-MAD choosing the steps, 2 runs (125 atoms): 533 to 922 s each on 32 vCPUs (AMD EPYC, Intel Xeon).", "r²SCAN+rVV10 single point in our DFT code, with a search for lower electronic states, 2 runs (125 atoms): 395 to 672 s each on 32 vCPUs (AMD EPYC, Intel Xeon).", "rev-vdW-DF2 single point of a molecule in our DFT code, with a search for lower electronic states, 2 runs (1 to 3 atoms): 17 to 61 s each on 8 vCPUs (AMD EPYC).", "RPBE single point of a molecule in our DFT code, with a search for lower electronic states, 2 runs (1 to 3 atoms): 17 to 25 s each on 8 vCPUs (AMD EPYC).", "rev-vdW-DF2 single point in our DFT code, with a search for lower electronic states, 4 runs (123 to 125 atoms): 342 to 963 s each on 16 vCPUs (AMD EPYC, Intel Xeon).", "RPBE single point in our DFT code, with a search for lower electronic states, 4 runs (123 to 125 atoms): 364 to 1,220 s each on 16 vCPUs (AMD EPYC, Intel Xeon).", "r²SCAN+rVV10 force constants by finite differences in our DFT code, 4 runs (123 to 125 atoms): 1,526 to 3,348 s each on 16 vCPUs (AMD EPYC, AMD EPYC 9755, Intel Xeon).", "r²SCAN+rVV10 force constants by finite differences in our DFT code, 2 runs (1 to 3 atoms): 85 to 90 s each on 8 vCPUs (AMD EPYC).", "r²SCAN+rVV10 search for saddles and their ends in our DFT code, with the learned potential PET-MAD choosing the steps (126 atoms): 41,283 s on 32 vCPUs (Intel Xeon)."]}